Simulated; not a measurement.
{"material": "amorphous Ta₅₀Bi₃₀Ti₁₂Nb₈ oxide", "nominal_atomic_percent": {"Bi": 9.55, "Nb": 2.55, "O": 68.15, "Ta": 15.92, "Ti": 3.82}, "how_its_cells_were_made": "The learned potential PET-MAD-S 1.6 cooled 6 melts of about 100 atoms (starting temperature 4000 to 4300 K) at 89 to 95 K/ps, with its pressure corrected to DFT's, to 45% of their starting temperature, and then to 300 K in a few ps. VASP, in r²SCAN+rVV10 without spin, then relaxed each glass's atoms and volume at 0 K. Springs kept the hot anions from pairing. So fast a quench leaves more disorder than a real glass has, and the composition may really crystallise or unmix.", "cells": 6, "density": {"method": "The volume that VASP's r²SCAN+rVV10 gave after the learned potential's quench.", "known_error": "It was 4% from the measured density (root mean square) in 45 oxide glasses and dense films.", "g_per_cm3": 7.37}, "thermal_conductivity": {"method": "Calculated by the harmonic theory of Allen and Feldman, in r²SCAN+rVV10 without spin, by our plane-wave PAW DFT code. That relaxed each cell's atoms again at its volume, to 0.003 eV/Å, and found its force constants by perturbation theory, at 500 eV and Γ. They were interpolated to 4×4×4 wavevectors, with the long-ranged forces of the Born charges. A mode's diffusivity sums its couplings to the others by the heat flux, and we gave that sum's delta function a Gaussian's standard deviation of 1 meV, which is four spacings of the lower half of the modes. The modes have Bose–Einstein statistics, and the structure is frozen at every temperature. Anharmonicity, the long free paths of sound waves, any electrons' heat and a film's interfaces are left out.", "known_error": "It usually reads low, and it failed its check on films. For about 55 bulk oxide glasses at room temperature, it gave a median 0.8 of the measured value, and 0.65 to 1.1 for eight in ten. About a quarter of those were measured as diffusivities, which we multiplied by our own heat capacities. For 19 oxide and nitride films the median was 0.8 too, but that range was 0.5 to 1.6, and it predicted the changes between one laboratory's films no better than assuming none. In–Zn and In–Ga–Zn oxides read 0.45 to 0.75, and no oxide of Hf or Zr could be checked. Other temperatures are nearly unchecked, and the cold values can be much lower still, as Si₃N₄'s was at 100 K.", "numerical_tests": "In tests on three to fourteen oxide cells each, other k-points, a higher cutoff or HSE06 moved the value at 300 K by under 2%. Twice the atoms moved Al₂O₃'s by 2%, and SiO₂'s by −1 ± 8%. VASP's force constants, with our own sum, agreed within 3% in two cells.", "cautions": ["Some of these results are doubtful; see the notes after them."], "at_300_k_w_per_m_k": 0.63, "its_standard_error_over_the_cells": 0.01, "by_cell_at_300_k_w_per_m_k": {"1": 0.656, "2": 0.645, "3": 0.615, "4": 0.644, "5": 0.569, "6": 0.652}, "thermal_diffusivity_at_300_k_mm2_per_s": 0.288, "by_temperature_w_per_m_k": {"100 K": 0.323, "150 K": 0.438, "200 K": 0.522, "250 K": 0.585, "300 K": 0.63, "400 K": 0.689, "500 K": 0.722, "600 K": 0.743}, "notes_on_the_results": {"cautions": ["In cells 1, 3, 4, 5 and 6, some interpolated modes away from Γ are imaginary, and are left out."]}}, "minimum_thermal_conductivity": {"method": "Cahill and Pohl's formula, for comparison, with the speeds of sound from Voigt's averages of VASP's r²SCAN+rVV10 elastic constants. For those a learned potential proposed how the ions follow a strain.", "known_error": "For about 75 oxides and nitrides, the value at 300 K was a median 1.0 times the measured one, and 0.7 to 1.6 for eight in ten. Such cells' Young's moduli average about a fifth under the measured ones, so the speeds are probably a tenth low.", "longitudinal_and_transverse_speeds_km_per_s": [3.5, 1.91], "at_300_k_w_per_m_k": 0.65, "at_high_temperature_w_per_m_k": 0.69}, "thermodynamics": {"method": "Our harmonic sums over the same r²SCAN+rVV10 modes of our DFT code, at constant volume.", "known_error": "They weren't checked against measurements. They leave out anharmonicity, expansion, the glass transition and the configurational entropy.", "heat_capacity_j_per_g_k": {"100 K": 0.137, "150 K": 0.194, "200 K": 0.239, "250 K": 0.272, "300 K": 0.296, "400 K": 0.329, "500 K": 0.347, "600 K": 0.359}, "vibrational_entropy_at_300_k_j_per_k_and_mole_of_atoms": 22.2, "zero_point_energy_mev_per_atom": 66.5}, "vibrations": {"method": "Our sums over the same harmonic r²SCAN+rVV10 modes and Allen–Feldman diffusivities of our DFT code, with the cells pooled. A participation ratio is 1 where all atoms share a mode's energy equally.", "known_error": "They weren't checked against measurements. In four cells of various glasses, VASP's wavenumbers agreed within about 5 cm⁻¹ (root mean square). So small a cell describes the lowest band poorly, and overstates a localised mode's participation ratio.", "columns": ["per cent of the modes", "their mean diffusivity in mm²/s", "per cent of the conductivity at 300 K", "their mean participation ratio at Γ", "per cent of the infrared intensity at Γ, by the Born charges of every cell"], "by_wavenumber_per_cm": {"0 to 50": [4.1, 0.538, 10.0, 0.17, 0.3], "50 to 100": [10.1, 0.337, 15.4, 0.21, 1.4], "100 to 150": [9.3, 0.277, 11.4, 0.32, 2.7], "150 to 200": [8.6, 0.258, 9.5, 0.37, 3.9], "200 to 250": [8.2, 0.28, 9.5, 0.38, 6.1], "250 to 300": [7.8, 0.302, 9.3, 0.38, 7.9], "300 to 350": [7.2, 0.288, 7.7, 0.36, 7.9], "350 to 400": [6.7, 0.278, 6.5, 0.33, 7.5], "400 to 450": [6.3, 0.224, 4.6, 0.29, 6.1], "450 to 500": [4.7, 0.207, 2.9, 0.23, 6.9], "500 to 550": [4.3, 0.202, 2.4, 0.2, 8.3], "550 to 600": [4.0, 0.249, 2.5, 0.2, 10.2], "600 to 650": [4.4, 0.261, 2.6, 0.22, 9.7], "650 to 700": [4.0, 0.255, 2.1, 0.22, 10.3], "700 to 750": [2.2, 0.307, 1.2, 0.21, 4.7], "750 to 800": [1.9, 0.316, 1.0, 0.22, 2.0], "800 to 850": [2.2, 0.26, 0.8, 0.19, 1.4], "850 to 900": [2.3, 0.159, 0.5, 0.14, 1.6], "900 to 950": [1.5, 0.101, 0.2, 0.1, 0.8], "950 to 1000": [0.2, 0.018, 0.0, 0.05, 0.1]}}, "dielectric_response": {"method": "Perturbation theory in r²SCAN+rVV10 by our DFT code, on a shifted 2×2×2 mesh, with the ions' part from the harmonic modes at Γ. One soft mode can dominate that part in a cell, so these are medians over every cell.", "known_error": "These weren't themselves checked against measurements. In 356 oxide cells both constants were a median 2% above those of a method in VASP, whose static constant erred by about 25% against measured oxides. That one was 1.6 to 1.8 times too high for five of nine films with much La or Zr, and only 0.4 to 0.6 of the four highest measured constants, those of Nb₂O₅, SrTa₂O₆, LaLuO₃ and a bismuth borate.", "electronic_dielectric_constant": 4.73, "static_dielectric_constant": 27.6, "mean_born_charges_e": {"Bi": 4.39, "Nb": 5.83, "O": -2.56, "Ta": 6.15, "Ti": 4.95}}, "run_times": ["r²SCAN+rVV10 relaxation, perturbation theory with a field and Allen–Feldman sums in our DFT code, 6 runs (97 to 101 atoms): 620 to 730 s each on 16 vCPUs (AMD EPYC)."]}